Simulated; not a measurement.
{"formula": "KGeVTe3", "space_group": "P2_1/m", "property": "band gap", "method": {"name": "HSE06, without phonons or spin–orbit coupling, but for the values that name the coupling", "program": "dft", "known_error": "In our tests on 44 magnetic insulators of 3d metals, HSE06 missed the measured gap, mostly an edge of absorption, by 0.7 eV on average, and was usually too wide."}, "notes": ["The least direct gap is taken within one spin.", "HSE06's band edges were sought on its k-mesh, at points where the ground state's bands lie at or near their edges, and where its own levels pointed to a narrower gap. So a place that symmetry doesn't fix is usually taken from those bands, and is only rough.", "HSE06 can open a false gap in a magnetic chalcogenide, pnictide or intermetallic compound of V, Cr, Fe, Co or Ni that is really a metal, or make a real gap far too wide: in one of our tests three times the measured one.", "That is with the moments along c, and is only an estimate, since a magnet's band edges may be other states in the two methods.", "Coordinates of k are in the reciprocal axes of the conventional cell.", "The remaining notes are on the crystal's structure and ground state.", "r²SCAN+rVV10 can choose the wrong magnetic order, or give one to a crystal that really has none."], "caution": "The crystal's structure or ground state is in some doubt; see the notes after the results.", "structure": {"cell": {"a": 8.862, "b": 4.054, "c": 11.078, "beta": 113.97}, "sites": [["K", "2e", 0.0668, 0.25, 0.2782], ["Ge", "2e", 0.4303, 0.25, 0.5483], ["V", "2e", 0.5239, 0.25, 0.1328], ["Te", "2e", 0.2789, 0.25, 0.8942], ["Te", "2e", 0.6486, 0.25, 0.7958], ["Te", "2e", 0.7583, 0.25, 0.411]], "relaxed_in": "r²SCAN+rVV10", "starting_structure": "a calculated one from the Alexandria database"}, "values": {"band_gap_eV": 0.38, "gap_type": "between opposite spins", "valence_top_at": "zone-boundary point k = (0.5, 0, 0)", "conduction_bottom_at": "zone-boundary point k = (0.5, 0, −0.5)", "least_direct_gap_eV": 0.62, "least_direct_gap_at": "near k = (0.45, 0.09, −0.51)", "band_gap_with_spin_orbit_eV": 0.35}, "ground_state": {"method": "r²SCAN+rVV10", "program": "dft", "energy_above_hull_meV_per_atom": 48, "band_gap_eV": 0.19, "band_gap_with_spin_orbit_eV": 0.16, "magnetic_order": "ferromagnetic"}, "notes_on_the_results": {"notes": ["The valence top is in the minority spin, and the conduction bottom in the other.", "The gap with spin–orbit coupling is HSE06's, less the 0.03 eV that the coupling takes from the gap in r²SCAN+rVV10 on this structure.", "The coupling changes the ground state's gap by at most a third, and on average narrows its direct gaps by under a third of the least one, so the bands are taken not to be inverted by it.", "The remaining notes are on the crystal's structure and ground state.", "Calculated moments can open a gap as narrow as this crystal's in one that is really a metal, as r²SCAN's do in TaSe₂, though a real gap may also be wider."]}, "run_times": {"this_property": ["HSE06 single point with band energies, 6 runs (12 atoms, 18 k-points, spin-polarised): from 36 s (bands at 14 k-points) to 93 s (bands at 15 k-points) on 16 vCPUs, summing to 7.2 min.", "PBEsol+U single point, 2 runs (12 atoms, 12 k-points, spin-polarised): 18 to 21 s each on 4 vCPUs (Intel Xeon).", "PBEsol+U search for the lowest filling of the orbitals (12 atoms, 12 k-points, spin-polarised, light settings): 3.3 min on 4 vCPUs (Intel Xeon).", "Together these used 2.2 vCPU-hours."]}}